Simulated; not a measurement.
{"formula": "K3Bi2PuTe6", "space_group": "C2/m", "property": "Bader charges", "method": {"name": "r²SCAN+rVV10, with Bader's analysis of the density", "program": "our DFT code", "known_error": "In our tests on over 100 crystals, our DFT code's and VASP's mean charges of an element differed by 0.01 e in the median, and by about 0.3 e at most, in perchlorates, where our DFT code's match a calculation with all the electrons."}, "notes": ["A Bader charge is not an oxidation state: in a salt it's usually smaller, and in an alloy it also counts how the atoms share the space.", "Our own script averages the atoms' charges, and gives any maximum of the density on a bond between two like atoms of a non-metal or metalloid to those atoms.", "The values leave out spin–orbit coupling.", "The remaining notes are on the crystal's structure and ground state.", "A partly filled 5f shell has several states in r²SCAN, and a calculation can end in one that is up to 0.1 eV per atom above the lowest, with another gap and another ranking of the magnetic orders.", "The ground state's band edges weren't searched for again with spin–orbit coupling, so its gap with that may be too wide. The ground state's two gaps alone don't show whether spin–orbit coupling has inverted the bands.", "With moments on an open 5f shell, the gap in r²SCAN+rVV10 was typically one to two thirds of HSE06's in our tests, both without spin–orbit coupling, which may narrow them.", "With spin–orbit coupling a gap in r²SCAN+rVV10 is usually too narrow, unless the bands are inverted, so it needn't be nearer the real one than the gap without.", "r²SCAN+rVV10 can choose the wrong magnetic order, or give one to a crystal that really has none."], "caution": "The crystal's structure or ground state is in some doubt; see the notes after the results.", "structure": {"cell": {"a": 7.889, "b": 13.661, "c": 8.547, "beta": 108.01}, "sites": [["K", "2a", 0, 0, 0], ["K", "4g", 0, 0.3323, 0], ["Bi", "4h", 0, 0.1667, 0.5], ["Pu", "2d", 0, 0.5, 0.5], ["Te", "4i", 0.2372, 0, 0.7167], ["Te", "8j", 0.2387, 0.3329, 0.7142]], "relaxed_in": "r²SCAN+rVV10", "starting_structure": "a calculated one from the Alexandria database"}, "values": {"mean_charges_e": {"K": 0.79, "Bi": 0.91, "Pu": 1.62, "Te": -0.97}, "mean_basin_volumes_Å3": {"K": 22.6, "Bi": 26.6, "Pu": 23.8, "Te": 48.9}}, "ground_state": {"method": "r²SCAN+rVV10", "program": "our DFT code", "energy_above_hull_meV_per_atom": 3, "magnetic_order": "antiferromagnetic"}, "notes_on_the_results": {"notes": ["The remaining notes are on the crystal's structure and ground state.", "The ground state's moments on plutonium are the spins alone, without the orbital moments that spin–orbit coupling brings. The real moments on plutonium, and their order, may be quite different, or they may vanish."]}, "run_times": {"this_property": ["Our DFT code, r²SCAN+rVV10 single point with Bader charges (24 atoms, 48 k-points, spin-polarised): 4.2 min on 16 vCPUs (AMD EPYC)."]}}